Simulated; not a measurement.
{"formula": "MgH2", "space_group": "P4_2/mnm", "property": "band gap", "method": {"name": "HSE06, without phonons or spin–orbit coupling, but for the values that name the coupling", "program": "dft"}, "notes": ["HSE06's band edges were sought on its k-mesh, at points where the ground state's bands lie at or near their edges, and where its own levels pointed to a narrower gap. So a place that symmetry doesn't fix is usually taken from those bands, and is only rough.", "Coordinates of k are in the reciprocal axes of the conventional cell."], "structure": {"cell": {"a": 4.485, "c": 2.996}, "sites": [["Mg", "2a", 0, 0, 0], ["H", "4f", 0.3047, 0.3047, 0]], "relaxed_in": "r²SCAN", "starting_structure": "a measured one from the Crystallography Open Database"}, "values": {"band_gap_eV": 4.85, "gap_type": "indirect", "valence_top_at": "near k = (0.14, 0.14, 0.04)", "conduction_bottom_at": "near k = (0.4, 0.4, 0.5)", "least_direct_gap_eV": 5.78, "least_direct_gap_at": "near k = (0.36, 0.36, 0.5)", "band_gap_with_spin_orbit_eV": 4.85}, "ground_state": {"method": "r²SCAN", "program": "dft", "energy_above_hull_meV_per_atom": 0, "band_gap_eV": 4.38, "magnetic_order": "none"}, "notes_on_the_results": {"notes": ["Spin–orbit coupling doesn't change the gap in r²SCAN on this structure, and so is taken not to change HSE06's."], "on_the_method": {"known_error": "In our tests on crystals other than halides to which it gave 4 to 6 eV, HSE06 missed 14 measured band gaps by 0.4 eV on average, nearly always too narrow, and 28 edges of absorption by as much, either way."}}, "run_times": {"this_property": ["HSE06 single point with band energies (6 atoms, 108 k-points, bands at 6 k-points): 6 s on 16 vCPUs (AMD EPYC).", "r²SCAN+SOC single point with band energies (6 atoms, 144 k-points, with a search for the band edges over many further k-points): 4 s on 16 vCPUs (AMD EPYC).", "Together these used 2.7 vCPU-minutes.", "Of these, the runs added for a study of the band edges with spin–orbit coupling (methods run: r²SCAN+SOC) used 64 vCPU-seconds.", "A calculation may also rest on runs that weren't added for it."]}}